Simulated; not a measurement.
{"formula": "Sr6PtBi2", "space_group": "P-62m", "property": "electric field gradients and quadrupole couplings", "method": {"name": "r²SCAN+rVV10", "program": "dft", "known_error": "These runs use the DFT code's usual PAW data, as the ground state did."}, "notes": ["Spin–orbit coupling is left out, which can move the gradients at and beside Pt and Bi. In our tests it moved some heavy elements' by next to nothing, and Bi's in Bi₂Se₃ by over half.", "We haven't compared a gradient at Pt with measurement, so the known error doesn't cover it.", "The gradients are those of the magnetic state, whose order, uneven filling of the orbitals or slight distortion can give a site a gradient or an asymmetry that the structure's symmetry forbids. Where it makes a site's atoms differ, the largest is given. An NQR line leaves out the hyperfine field of that order, which would split it."], "caution": "Some of these results are doubtful; see the notes after them.", "values": {"sites": {"Sr1": {"Vzz_1e21_V_per_m2": -1.53, "asymmetry": 0.82, "isotope": "87Sr", "quadrupole_coupling_size_MHz": 11.3, "highest_NQR_line_MHz": 1.78}, "Sr2": {"Vzz_1e21_V_per_m2": 3.49, "asymmetry": 0.04, "isotope": "87Sr", "quadrupole_coupling_size_MHz": 25.8, "highest_NQR_line_MHz": 4.29}, "Pt": {"Vzz_1e21_V_per_m2": 15.1, "asymmetry": 0.0}, "Bi": {"Vzz_1e21_V_per_m2": -1.98, "asymmetry": 0.0, "Vzz_axis": "along c", "isotope": "209Bi", "quadrupole_coupling_size_MHz": 20.3, "highest_NQR_line_MHz": 3.38}}}, "structure": {"cell": {"a": 8.831, "c": 4.783}, "sites": [["Sr", "3f", 0.4048, 0, 0], ["Sr", "3g", 0.7577, 0, 0.5], ["Pt", "1a", 0, 0, 0], ["Bi", "2d", "1/3", "2/3", 0.5]], "relaxed_in": "r²SCAN+rVV10", "starting_structure": "a calculated one from the Alexandria database"}, "ground_state": {"method": "r²SCAN+rVV10", "program": "dft", "energy_above_hull_meV_per_atom": 80, "magnetic_order": "ferromagnetic", "kind_of_order_is_decided_in_this_method": false}, "notes_on_the_results": {"notes": ["The gradients are for atoms at rest. Vzz is the tensor's principal value of largest size. A coupling is the size of eQVzz/h, for the isotope's tabulated quadrupole moment Q (Stone, IAEA, INDC(NDS)-0833, 2021, and for Bi arXiv:2503.19488). A site's number counts its element's sites in the structure's order.", "By Löwdin's projections in the DFT code, Bi's p orbital along the axis of Vzz holds 1.33 electrons, and the two across it 1.31 each on average. These counts move charge from anions to cations, so they compare only between sites with like neighbours, and to about 0.03 electron. In our tests an imbalance of under 0.2 electron followed the gradient poorly.", "The gradient at Pt is what is left of large parts that cancel.", "At Sr1, Sr2 and Pt, a coarser mesh of k-points may change the gradient by up to a quarter, or by 0.04 × 10²¹ V/m² where it is small.", "Where the asymmetry is near 1, Vzz's sign and axis say little.", "The remaining notes are on the crystal's structure and ground state.", "The magnetic order is undecided, since a rougher run with opposed spins, which are slight within the atomic spheres, ended near or below parallel spins and wasn't followed up. DFT often gives a metal weak moments that the real one lacks, so this one's may not be real."]}, "run_times": {"this_property": ["r²SCAN+rVV10 single point with electric field gradients (9 atoms, 1,700 k-points, spin-polarised): 2.9 min on 16 vCPUs (Intel Xeon).", "r²SCAN+rVV10 single point with electric field gradients on a coarser k-mesh as a check (9 atoms, 832 k-points, spin-polarised): 6.5 min on 4 vCPUs (Intel Xeon).", "r²SCAN+rVV10 single point (9 atoms, 396 k-points, spin-polarised): 63 s on 16 vCPUs (AMD EPYC).", "Together these used 88 vCPU-minutes."]}}